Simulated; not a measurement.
{"material": "amorphous Be₀.₉Er₀.₁O₁.₀₅ on Ge", "family": "amorphous insulators on silicon, germanium and other cubic channels", "design": {"channel": "Ge", "host": "Be", "guest": "Er", "share": 0.1, "nitrogen": 0}, "what": "one periodic stack of amorphous Be₀.₉Er₀.₁O₁.₀₅ and Ge(001), with two interfaces", "formula": "Be77Er8Ge88O105", "method": "A stack is periodic, with two abrupt interfaces on Ge(001), and has no native oxide, interlayer, hydrogen or fixed charge. The insulator has just enough extra anions to take the electrons of the faces' cut bonds. The insulator was melted and quenched between the faces by the learned potential PET-MAD, with every mass set to 25 u, under restraints that keep the channel whole, its back bonds free of anions, the anions apart and the film unpolarised. Then r²SCAN relaxed it for up to about eight steps at one k-point, with the channel's inner planes held, and lined up the two sides by the potentials at their atoms. The insulator's edges are medians over 6 cells of the glass alone, which PET-MAD quenched and r²SCAN relaxed. They are from PBE0 with 1/ε∞ of exact exchange, in one snapshot of PET-MAD's zero-point and 300 K vibrations. The channel's edges are HSE06's at r²SCAN's lattice, with the valence edge raised as spin–orbit coupling raises r²SCAN's. The code is our DFT code, but for the channel's lattice and spin–orbit shift and the glass's ε∞, which are VASP's.", "check_against_measurements": {"summary": "This method failed its check, against internal photoemission from one group on 12 channels and photoemission from seven groups on silicon. Between channels, a change in the insulator's conduction edge over the channel's valence edge was 0.68 eV off (root mean square), where 0.5 was allowed and predicting no change gives 0.70. A change of insulator was 0.69 eV off for electrons, against 0.64, and 0.87 for holes, against 0.92. Without silica, both were about twice as far off as predicting no change. Against internal photoemission, the conduction edges of insulators other than silica lay 0.5 eV too low on silicon, on average, and 0.5 eV too high on germanium. Barriers for holes were 0.7 eV too high on average, and Al₂O₃'s and HfO₂'s on silicon 0.9 to 2.3 eV too high. Nine of the alloy channels weren't compared, SiGe among them. The channel's gap, which the barrier for electrons subtracts, is unchecked, as are the density, the permittivity and the bonds.", "properties": {}}, "known_limit": "Where our DFT code holds a lanthanide's 4f shell in the core, it uses pslibrary's PAW files with an added f projector. That projector was set by agreement with VASP, so a repeat in VASP isn't wholly independent.", "caveats": ["The potential feels no long-range field, and it sets where the ions near the interface end up, and so the interface's dipole. Melting eight pairs again in r²SCAN moved their mean barriers by up to 0.7 eV, and the standard errors leave that out.", "A stack has a gap if r²SCAN gives it over 0.3 eV at its one k-point. The others are averaged in, and the mean is unsound if they are the majority.", "The learned potential treated Er as Y. DFT has Er with its 4f shell in the core, so the edges leave out any 4f levels.", "By our own rule, a cell is partly crystallised if its cations' strongest Bragg peak is over half a perfect crystal's. Glassy ones have 0.15 to 0.4 of it, and some lie between.", "The hybrid's gaps of these glasses can miss those of real films by about 2 eV either way. Silica's is 9.9 eV against a measured 8.9 (Afanas'ev and Stesmans, 2000)."], "this_stack": {"electron_barrier_ev": 3.861, "hole_barrier_ev": 3.223, "r2scan_gap_at_one_k_point_ev": 0.897}, "mean_of_all_stacks": {"electron_barrier_ev": 3.833, "hole_barrier_ev": 3.253, "percent_with_a_gap": 90.0}, "partly_crystallised": false, "strongest_bragg_peak_of_the_cations": 0.126, "mean_atom_of_the_channel_faces": {"bonds_to_insulator_anions": 2.125, "bonds_to_insulator_cations": 0.125, "bonds_along_the_face": 0.0, "share_with_under_four_bonds": 0.0}, "largest_force_left_ev_angstrom": 0.104, "quench_ps": 14.7, "structure_from_learned_potential": {"lattice_angstrom": [[11.361, 0.0, 0.0], [0.0, 11.361, 0.0], [0.0, 0.0, 30.364]], "sites_fractional": [["Ge", 0.9834, 0.9902, 0.4749], ["Ge", 0.2981, 0.2737, 0.4836], ["Ge", 0.9827, 0.4593, 0.4685], ["Ge", 0.262, 0.7809, 0.4643], ["Ge", 0.5032, 0.986, 0.4645], ["Ge", 0.756, 0.2642, 0.4621], ["Ge", 0.4884, 0.4764, 0.4659], ["Ge", 0.7718, 0.7781, 0.465], ["Ge", 0.1367, 0.3547, 0.4259], ["Ge", 0.3841, 0.1387, 0.4241], ["Ge", 0.1194, 0.8902, 0.4212], ["Ge", 0.365, 0.6168, 0.4233], ["Ge", 0.6315, 0.3852, 0.416], ["Ge", 0.8772, 0.1223, 0.4228], ["Ge", 0.63, 0.8721, 0.4163], ["Ge", 0.886, 0.6243, 0.4253], ["Ge", 0.0024, 0.2472, 0.3758], ["Ge", 0.2558, 0.0099, 0.3763], ["Ge", 0.0034, 0.7518, 0.376], ["Ge", 0.2415, 0.4942, 0.3759], ["Ge", 0.5044, 0.254, 0.3737], ["Ge", 0.7525, 0.003, 0.3737], ["Ge", 0.4959, 0.7426, 0.3753], ["Ge", 0.759, 0.5114, 0.374], ["Ge", 0.125, 0.125, 0.3274], ["Ge", 0.375, 0.375, 0.3274], ["Ge", 0.125, 0.625, 0.3274], ["Ge", 0.375, 0.875, 0.3274], ["Ge", 0.625, 0.125, 0.3274], ["Ge", 0.875, 0.375, 0.3274], ["Ge", 0.625, 0.625, 0.3274], ["Ge", 0.875, 0.875, 0.3274], ["Ge", 0.0, 0.0, 0.2806], ["Ge", 0.25, 0.25, 0.2806], ["Ge", 0.0, 0.5, 0.2806], ["Ge", 0.25, 0.75, 0.2806], ["Ge", 0.5, 0.0, 0.2806], ["Ge", 0.75, 0.25, 0.2806], ["Ge", 0.5, 0.5, 0.2806], ["Ge", 0.75, 0.75, 0.2806], ["Ge", 0.125, 0.375, 0.2338], ["Ge", 0.375, 0.125, 0.2338], ["Ge", 0.125, 0.875, 0.2338], ["Ge", 0.375, 0.625, 0.2338], ["Ge", 0.625, 0.375, 0.2338], ["Ge", 0.875, 0.125, 0.2338], ["Ge", 0.625, 0.875, 0.2338], ["Ge", 0.875, 0.625, 0.2338], ["Ge", 0.0, 0.25, 0.1871], ["Ge", 0.25, 0.0, 0.1871], ["Ge", 0.0, 0.75, 0.1871], ["Ge", 0.25, 0.5, 0.1871], ["Ge", 0.5, 0.25, 0.1871], ["Ge", 0.75, 0.0, 0.1871], ["Ge", 0.5, 0.75, 0.1871], ["Ge", 0.75, 0.5, 0.1871], ["Ge", 0.125, 0.125, 0.1403], ["Ge", 0.375, 0.375, 0.1403], ["Ge", 0.125, 0.625, 0.1403], ["Ge", 0.375, 0.875, 0.1403], ["Ge", 0.625, 0.125, 0.1403], ["Ge", 0.875, 0.375, 0.1403], ["Ge", 0.625, 0.625, 0.1403], ["Ge", 0.875, 0.875, 0.1403], ["Ge", 0.9991, 0.0039, 0.0931], ["Ge", 0.25, 0.2472, 0.0917], ["Ge", 0.0052, 0.4965, 0.0924], ["Ge", 0.2523, 0.7504, 0.0931], ["Ge", 0.5048, 0.002, 0.0921], ["Ge", 0.7481, 0.2507, 0.0926], ["Ge", 0.4986, 0.5024, 0.0959], ["Ge", 0.7531, 0.7485, 0.0935], ["Ge", 0.1262, 0.3718, 0.0437], ["Ge", 0.3844, 0.1308, 0.0444], ["Ge", 0.1372, 0.8876, 0.0484], ["Ge", 0.3849, 0.629, 0.0483], ["Ge", 0.6244, 0.385, 0.0498], ["Ge", 0.8734, 0.128, 0.046], ["Ge", 0.6344, 0.877, 0.0462], ["Ge", 0.8836, 0.6256, 0.0476], ["Ge", 0.0019, 0.2407, 0.9974], ["Ge", 0.2873, 0.9805, 0.9994], ["Ge", 0.0057, 0.7646, 0.005], ["Ge", 0.271, 0.4905, 0.0031], ["Ge", 0.4858, 0.2879, 0.0006], ["Ge", 0.7849, 0.9723, 0.9994], ["Ge", 0.5137, 0.752, 0.9995], ["Ge", 0.7287, 0.5309, 0.0054], ["Be", 0.9467, 0.3873, 0.7941], ["O", 0.0027, 0.7129, 0.7761], ["O", 0.1712, 0.0914, 0.5956], ["O", 0.5691, 0.982, 0.5181], ["O", 0.9192, 0.2951, 0.9513], ["O", 0.642, 0.815, 0.7183], ["Er", 0.319, 0.7217, 0.9298], ["Er", 0.1807, 0.0643, 0.7145], ["Be", 0.1333, 0.0646, 0.9389], ["O", 0.4268, 0.4191, 0.7436], ["O", 0.0045, 0.4944, 0.8249], ["O", 0.9375, 0.6816, 0.6339], ["O", 0.3817, 0.5556, 0.8856], ["O", 0.2959, 0.121, 0.7715], ["O", 0.8194, 0.3442, 0.8024], ["O", 0.277, 0.8299, 0.8779], ["O", 0.0662, 0.9733, 0.9135], ["O", 0.2073, 0.5698, 0.9596], ["Be", 0.4093, 0.7132, 0.5937], ["Be", 0.3884, 0.8546, 0.7734], ["O", 0.4591, 0.7811, 0.5504], ["Be", 0.6262, 0.6854, 0.9254], ["Be", 0.251, 0.2931, 0.69], ["Be", 0.5152, 0.4797, 0.7111], ["Be", 0.9588, 0.2759, 0.5827], ["O", 0.9831, 0.3962, 0.7415], ["O", 0.6461, 0.65, 0.9847], ["O", 0.6179, 0.3832, 0.5622], ["O", 0.6207, 0.8802, 0.5948], ["O", 0.4568, 0.3337, 0.4932], ["O", 0.5053, 0.7462, 0.9404], ["O", 0.9179, 0.1647, 0.6067], ["O", 0.7657, 0.4684, 0.9547], ["Be", 0.3721, 0.1352, 0.5584], ["O", 0.5189, 0.4386, 0.6634], ["O", 0.4779, 0.665, 0.6334], ["Be", 0.7355, 0.6482, 0.5475], ["Be", 0.1653, 0.7652, 0.8641], ["O", 0.6056, 0.3165, 0.7752], ["Be", 0.9469, 0.0335, 0.786], ["Be", 0.5038, 0.6195, 0.7745], ["Be", 0.2551, 0.9787, 0.6045], ["Be", 0.9158, 0.4989, 0.5556], ["O", 0.6064, 0.5607, 0.8971], ["Be", 0.7161, 0.259, 0.6772], ["O", 0.891, 0.601, 0.7114], ["O", 0.888, 0.6508, 0.8534], ["Be", 0.4029, 0.9466, 0.6786], ["O", 0.0564, 0.7442, 0.9494], ["O", 0.37, 0.9777, 0.5682], ["Be", 0.1938, 0.2283, 0.6077], ["O", 0.0848, 0.2704, 0.561], ["Be", 0.5064, 0.569, 0.8615], ["Be", 0.9254, 0.527, 0.8725], ["Be", 0.4332, 0.5275, 0.6403], ["O", 0.25, 0.5874, 0.7388], ["O", 0.8748, 0.8295, 0.7135], ["Er", 0.9948, 0.9893, 0.6012], ["Be", 0.3553, 0.1142, 0.9149], ["Be", 0.0515, 0.6504, 0.657], ["O", 0.8699, 0.3863, 0.5784], ["Be", 0.0727, 0.18, 0.8414], ["Be", 0.495, 0.0292, 0.8383], ["O", 0.2724, 0.03, 0.9436], ["O", 0.3253, 0.2543, 0.5897], ["O", 0.3598, 0.8429, 0.9912], ["O", 0.5157, 0.0028, 0.66], ["O", 0.7295, 0.983, 0.6669], ["O", 0.2191, 0.164, 0.8459], ["Be", 0.8898, 0.7273, 0.5905], ["O", 0.6256, 0.3096, 0.865], ["Be", 0.9728, 0.6313, 0.8153], ["O", 0.8579, 0.37, 0.4837], ["Be", 0.5169, 0.9095, 0.5624], ["O", 0.667, 0.2081, 0.5051], ["O", 0.2116, 0.404, 0.8643], ["O", 0.6258, 0.6165, 0.575], ["Be", 0.9822, 0.9106, 0.7119], ["O", 0.0561, 0.9461, 0.672], ["O", 0.9902, 0.0587, 0.8351], ["O", 0.4194, 0.9099, 0.7266], ["O", 0.5114, 0.1736, 0.5588], ["Be", 0.6108, 0.6596, 0.6237], ["Be", 0.312, 0.385, 0.5695], ["O", 0.7317, 0.0636, 0.5724], ["O", 0.1652, 0.3, 0.6511], ["Be", 0.164, 0.437, 0.6429], ["O", 0.3914, 0.4057, 0.9785], ["Be", 0.0872, 0.6072, 0.9287], ["O", 0.2531, 0.3909, 0.5196], ["O", 0.8575, 0.857, 0.5839], ["O", 0.2935, 0.5241, 0.6556], ["Be", 0.9375, 0.2345, 0.9044], ["O", 0.0632, 0.2937, 0.8066], ["Be", 0.5399, 0.4986, 0.5615], ["Be", 0.836, 0.7462, 0.8811], ["O", 0.3503, 0.2025, 0.6861], ["Be", 0.0067, 0.9399, 0.867], ["Be", 0.0948, 0.304, 0.7531], ["Er", 0.65, 0.1325, 0.901], ["O", 0.1844, 0.4583, 0.5902], ["O", 0.1621, 0.637, 0.8819], ["O", 0.7317, 0.9985, 0.9467], ["Be", 0.9863, 0.5027, 0.7102], ["Be", 0.2008, 0.2658, 0.8859], ["Be", 0.2874, 0.7017, 0.7624], ["Be", 0.7538, 0.8783, 0.6997], ["Be", 0.8387, 0.649, 0.6672], ["O", 0.0973, 0.1307, 0.9806], ["O", 0.0784, 0.52, 0.6724], ["O", 0.0324, 0.9525, 0.7578], ["O", 0.8731, 0.8817, 0.4885], ["Be", 0.5555, 0.6879, 0.5317], ["O", 0.0373, 0.1896, 0.7279], ["O", 0.5148, 0.5286, 0.8135], ["O", 0.2796, 0.949, 0.6575], ["Be", 0.1385, 0.1395, 0.5446], ["O", 0.7966, 0.2843, 0.7162], ["Be", 0.217, 0.606, 0.6886], ["Be", 0.7759, 0.3249, 0.8522], ["O", 0.9104, 0.8807, 0.9822], ["O", 0.5139, 0.5618, 0.5129], ["Be", 0.7137, 0.4846, 0.9063], ["O", 0.5986, 0.2, 0.6877], ["Be", 0.7396, 0.3191, 0.7635], ["Er", 0.2498, 0.9705, 0.8318], ["Be", 0.6274, 0.0998, 0.5399], ["Be", 0.6332, 0.6858, 0.7036], ["Be", 0.2793, 0.5507, 0.6026], ["Be", 0.9312, 0.2743, 0.7222], ["O", 0.7387, 0.9948, 0.8642], ["O", 0.5477, 0.2505, 0.9498], ["O", 0.8308, 0.2012, 0.8741], ["O", 0.3818, 0.8869, 0.4782], ["Be", 0.571, 0.2551, 0.822], ["O", 0.064, 0.2302, 0.8906], ["O", 0.4289, 0.9386, 0.812], ["Be", 0.2489, 0.5304, 0.8757], ["O", 0.2287, 0.827, 0.7731], ["O", 0.8615, 0.624, 0.5572], ["Be", 0.2028, 0.7708, 0.5698], ["Be", 0.7629, 0.906, 0.9022], ["Er", 0.4431, 0.3605, 0.8975], ["O", 0.2687, 0.1491, 0.5183], ["O", 0.9855, 0.5208, 0.921], ["Be", 0.8352, 0.0804, 0.8428], ["Be", 0.7849, 0.1541, 0.604], ["Be", 0.6202, 0.944, 0.6384], ["O", 0.7165, 0.2634, 0.6246], ["Be", 0.165, 0.8547, 0.6541], ["O", 0.3099, 0.2418, 0.9163], ["Er", 0.4673, 0.1902, 0.7436], ["Be", 0.3523, 0.8736, 0.5312], ["O", 0.8159, 0.0705, 0.7888], ["Be", 0.7431, 0.9272, 0.5789], ["Be", 0.7367, 0.3584, 0.5874], ["O", 0.0394, 0.0441, 0.5251], ["O", 0.8228, 0.4306, 0.8823], ["Be", 0.3063, 0.2092, 0.811], ["O", 0.5706, 0.5917, 0.7303], ["O", 0.7056, 0.6625, 0.6596], ["O", 0.4123, 0.4767, 0.5871], ["O", 0.0275, 0.486, 0.5243], ["Be", 0.0843, 0.8279, 0.7846], ["Be", 0.9181, 0.7143, 0.7372], ["O", 0.72, 0.7683, 0.9052], ["O", 0.6848, 0.7259, 0.5102], ["O", 0.4576, 0.0744, 0.885], ["O", 0.227, 0.8053, 0.5212], ["Er", 0.4938, 0.267, 0.6302], ["O", 0.2811, 0.678, 0.5883], ["O", 0.1534, 0.8662, 0.5993], ["Be", 0.8901, 0.4287, 0.9337], ["Be", 0.554, 0.9093, 0.7321], ["Be", 0.986, 0.8718, 0.9324], ["Be", 0.5626, 0.2824, 0.5305], ["Be", 0.4936, 0.4071, 0.7892], ["Be", 0.1024, 0.4022, 0.835], ["O", 0.4155, 0.7188, 0.7775], ["O", 0.5872, 0.1168, 0.817], ["O", 0.9025, 0.8635, 0.8912], ["O", 0.6117, 0.0314, 0.7416], ["O", 0.1556, 0.7252, 0.6722], ["Be", 0.129, 0.4014, 0.5464], ["O", 0.4224, 0.2908, 0.8187], ["Be", 0.6248, 0.0627, 0.6902], ["O", 0.2163, 0.3488, 0.7355], ["Be", 0.6824, 0.0635, 0.784], ["Be", 0.295, 0.458, 0.7411], ["O", 0.0851, 0.8496, 0.8375]]}, "structure_after_r2scan": {"lattice_angstrom": [[11.361, 0.0, 0.0], [0.0, 11.361, 0.0], [0.0, 0.0, 30.364]], "sites_fractional": [["Ge", 0.9774, 0.9849, 0.4734], ["Ge", 0.2885, 0.2693, 0.4812], ["Ge", 0.9751, 0.4566, 0.4667], ["Ge", 0.259, 0.7791, 0.4631], ["Ge", 0.499, 0.9818, 0.4635], ["Ge", 0.7491, 0.2625, 0.461], ["Ge", 0.4828, 0.475, 0.4652], ["Ge", 0.7667, 0.7741, 0.4642], ["Ge", 0.1307, 0.3531, 0.4254], ["Ge", 0.3837, 0.1375, 0.4248], ["Ge", 0.1173, 0.8882, 0.4205], ["Ge", 0.3599, 0.6133, 0.4228], ["Ge", 0.6272, 0.3853, 0.4158], ["Ge", 0.8721, 0.1205, 0.423], ["Ge", 0.6268, 0.8696, 0.4159], ["Ge", 0.8825, 0.6231, 0.4252], ["Ge", 0.9987, 0.2446, 0.3751], ["Ge", 0.2554, 0.0092, 0.3759], ["Ge", 0.0011, 0.7501, 0.3752], ["Ge", 0.2375, 0.4914, 0.3748], ["Ge", 0.5022, 0.2525, 0.3731], ["Ge", 0.7504, 0.0007, 0.373], ["Ge", 0.4932, 0.7402, 0.3747], ["Ge", 0.7572, 0.5092, 0.3734], ["Ge", 0.125, 0.125, 0.3274], ["Ge", 0.375, 0.375, 0.3274], ["Ge", 0.125, 0.625, 0.3274], ["Ge", 0.375, 0.875, 0.3274], ["Ge", 0.625, 0.125, 0.3274], ["Ge", 0.875, 0.375, 0.3274], ["Ge", 0.625, 0.625, 0.3274], ["Ge", 0.875, 0.875, 0.3274], ["Ge", 0.0, 0.0, 0.2806], ["Ge", 0.25, 0.25, 0.2806], ["Ge", 0.0, 0.5, 0.2806], ["Ge", 0.25, 0.75, 0.2806], ["Ge", 0.5, 0.0, 0.2806], ["Ge", 0.75, 0.25, 0.2806], ["Ge", 0.5, 0.5, 0.2806], ["Ge", 0.75, 0.75, 0.2806], ["Ge", 0.125, 0.375, 0.2338], ["Ge", 0.375, 0.125, 0.2338], ["Ge", 0.125, 0.875, 0.2338], ["Ge", 0.375, 0.625, 0.2338], ["Ge", 0.625, 0.375, 0.2338], ["Ge", 0.875, 0.125, 0.2338], ["Ge", 0.625, 0.875, 0.2338], ["Ge", 0.875, 0.625, 0.2338], ["Ge", 0.0, 0.25, 0.1871], ["Ge", 0.25, 0.0, 0.1871], ["Ge", 0.0, 0.75, 0.1871], ["Ge", 0.25, 0.5, 0.1871], ["Ge", 0.5, 0.25, 0.1871], ["Ge", 0.75, 0.0, 0.1871], ["Ge", 0.5, 0.75, 0.1871], ["Ge", 0.75, 0.5, 0.1871], ["Ge", 0.125, 0.125, 0.1403], ["Ge", 0.375, 0.375, 0.1403], ["Ge", 0.125, 0.625, 0.1403], ["Ge", 0.375, 0.875, 0.1403], ["Ge", 0.625, 0.125, 0.1403], ["Ge", 0.875, 0.375, 0.1403], ["Ge", 0.625, 0.625, 0.1403], ["Ge", 0.875, 0.875, 0.1403], ["Ge", 0.9984, 0.0034, 0.093], ["Ge", 0.2481, 0.2466, 0.0913], ["Ge", 0.0045, 0.4958, 0.0929], ["Ge", 0.252, 0.7491, 0.0935], ["Ge", 0.5051, 0.0019, 0.0922], ["Ge", 0.7472, 0.2499, 0.0926], ["Ge", 0.4984, 0.5004, 0.0957], ["Ge", 0.7512, 0.7488, 0.0937], ["Ge", 0.1199, 0.3684, 0.0428], ["Ge", 0.3816, 0.1271, 0.0438], ["Ge", 0.1321, 0.882, 0.0481], ["Ge", 0.3795, 0.6229, 0.0479], ["Ge", 0.6195, 0.3794, 0.0483], ["Ge", 0.8692, 0.1245, 0.0451], ["Ge", 0.6281, 0.8718, 0.0454], ["Ge", 0.8797, 0.6227, 0.0478], ["Ge", 0.9967, 0.2354, 0.9959], ["Ge", 0.2857, 0.9698, 0.0011], ["Ge", 0.9989, 0.7617, 0.0049], ["Ge", 0.265, 0.486, 0.0025], ["Ge", 0.4788, 0.2841, 0.998], ["Ge", 0.7772, 0.9695, 0.9993], ["Ge", 0.5052, 0.7442, 0.9994], ["Ge", 0.7236, 0.5289, 0.0062], ["Be", 0.9336, 0.3766, 0.7921], ["O", 0.9855, 0.7, 0.7772], ["O", 0.1607, 0.0866, 0.5944], ["O", 0.5614, 0.9789, 0.5177], ["O", 0.9132, 0.2871, 0.9492], ["O", 0.6317, 0.8082, 0.7198], ["Er", 0.3125, 0.7118, 0.9277], ["Er", 0.157, 0.055, 0.713], ["Be", 0.1309, 0.0493, 0.9413], ["O", 0.4144, 0.4098, 0.7424], ["O", 0.9887, 0.4781, 0.8263], ["O", 0.9242, 0.6811, 0.6334], ["O", 0.3732, 0.5446, 0.8852], ["O", 0.2829, 0.1085, 0.766], ["O", 0.8043, 0.3357, 0.8006], ["O", 0.2622, 0.8255, 0.8786], ["O", 0.0548, 0.9715, 0.9138], ["O", 0.201, 0.5688, 0.9598], ["Be", 0.3993, 0.7092, 0.5919], ["Be", 0.3972, 0.8358, 0.7759], ["O", 0.4511, 0.7785, 0.5495], ["Be", 0.6169, 0.6789, 0.925], ["Be", 0.2389, 0.289, 0.6857], ["Be", 0.5037, 0.4739, 0.7107], ["Be", 0.9505, 0.2718, 0.5808], ["O", 0.9665, 0.3881, 0.7386], ["O", 0.6387, 0.6452, 0.985], ["O", 0.6091, 0.3812, 0.5601], ["O", 0.6131, 0.8775, 0.5943], ["O", 0.4498, 0.3327, 0.4913], ["O", 0.4956, 0.7373, 0.9403], ["O", 0.9096, 0.1604, 0.605], ["O", 0.7602, 0.4655, 0.9554], ["Be", 0.3619, 0.1329, 0.5566], ["O", 0.5099, 0.4369, 0.6626], ["O", 0.467, 0.6619, 0.632], ["Be", 0.7272, 0.6445, 0.5464], ["Be", 0.1521, 0.7581, 0.8648], ["O", 0.5908, 0.299, 0.7726], ["Be", 0.9311, 0.0206, 0.7852], ["Be", 0.4923, 0.6034, 0.7763], ["Be", 0.2443, 0.9741, 0.6036], ["Be", 0.9078, 0.4956, 0.5538], ["O", 0.5991, 0.5549, 0.8969], ["Be", 0.7002, 0.2501, 0.6742], ["O", 0.8766, 0.5935, 0.7101], ["O", 0.8769, 0.6408, 0.8547], ["Be", 0.3819, 0.9223, 0.6807], ["O", 0.0459, 0.739, 0.9491], ["O", 0.3592, 0.975, 0.568], ["Be", 0.1829, 0.2238, 0.605], ["O", 0.0758, 0.2656, 0.5585], ["Be", 0.4984, 0.5561, 0.8617], ["Be", 0.9137, 0.5155, 0.8727], ["Be", 0.4229, 0.5251, 0.6395], ["O", 0.2412, 0.5808, 0.7373], ["O", 0.8634, 0.8198, 0.7141], ["Er", 0.9864, 0.9866, 0.5986], ["Be", 0.3467, 0.1007, 0.9148], ["Be", 0.0378, 0.6424, 0.6554], ["O", 0.8619, 0.3826, 0.5767], ["Be", 0.0579, 0.1719, 0.836], ["Be", 0.485, 0.0158, 0.8395], ["O", 0.2676, 0.0176, 0.9452], ["O", 0.3145, 0.2509, 0.5875], ["O", 0.3509, 0.8303, 0.9908], ["O", 0.5055, 0.967, 0.6664], ["O", 0.719, 0.9746, 0.6679], ["O", 0.2023, 0.1472, 0.8422], ["Be", 0.8813, 0.7259, 0.5892], ["O", 0.6085, 0.2979, 0.8625], ["Be", 0.9581, 0.6163, 0.8159], ["O", 0.849, 0.3707, 0.4823], ["Be", 0.511, 0.905, 0.5613], ["O", 0.659, 0.206, 0.5039], ["O", 0.2071, 0.3939, 0.8604], ["O", 0.6179, 0.6138, 0.5744], ["Be", 0.9688, 0.9017, 0.7107], ["O", 0.039, 0.939, 0.6699], ["O", 0.9741, 0.051, 0.8342], ["O", 0.4018, 0.8809, 0.7278], ["O", 0.5012, 0.1722, 0.557], ["Be", 0.6002, 0.6541, 0.6233], ["Be", 0.3023, 0.3819, 0.5676], ["O", 0.7227, 0.0617, 0.571], ["O", 0.1503, 0.2941, 0.6478], ["Be", 0.1415, 0.4293, 0.6397], ["O", 0.3798, 0.3973, 0.9762], ["Be", 0.0793, 0.5999, 0.9281], ["O", 0.2452, 0.3869, 0.5182], ["O", 0.8495, 0.8561, 0.5826], ["O", 0.2832, 0.5232, 0.6547], ["Be", 0.9242, 0.2361, 0.9001], ["O", 0.0504, 0.2815, 0.8009], ["Be", 0.5303, 0.4956, 0.5602], ["Be", 0.8266, 0.739, 0.8817], ["O", 0.3465, 0.2102, 0.6799], ["Be", 0.995, 0.9347, 0.8673], ["Be", 0.0808, 0.2978, 0.7488], ["Er", 0.6385, 0.1239, 0.8989], ["O", 0.1735, 0.4546, 0.5886], ["O", 0.1542, 0.6281, 0.8812], ["O", 0.7228, 0.9964, 0.9467], ["Be", 0.9686, 0.4935, 0.7069], ["Be", 0.1925, 0.2566, 0.8811], ["Be", 0.275, 0.6902, 0.765], ["Be", 0.7428, 0.8704, 0.7013], ["Be", 0.826, 0.6469, 0.6666], ["O", 0.097, 0.1322, 0.9781], ["O", 0.0558, 0.5093, 0.6678], ["O", 0.0215, 0.9456, 0.7564], ["O", 0.8678, 0.8773, 0.4875], ["Be", 0.5476, 0.6857, 0.5307], ["O", 0.0223, 0.183, 0.7226], ["O", 0.5052, 0.5089, 0.8142], ["O", 0.2632, 0.9428, 0.6579], ["Be", 0.1296, 0.1335, 0.5425], ["O", 0.7795, 0.273, 0.714], ["Be", 0.2153, 0.608, 0.6876], ["Be", 0.7593, 0.3174, 0.8505], ["O", 0.904, 0.879, 0.9827], ["O", 0.5026, 0.5608, 0.5127], ["Be", 0.7053, 0.4793, 0.9075], ["O", 0.582, 0.1871, 0.6818], ["Be", 0.725, 0.3066, 0.7616], ["Er", 0.2366, 0.953, 0.8277], ["Be", 0.6182, 0.0981, 0.5387], ["Be", 0.6219, 0.6793, 0.705], ["Be", 0.2654, 0.5479, 0.6026], ["Be", 0.9146, 0.2664, 0.719], ["O", 0.729, 0.9856, 0.8645], ["O", 0.5359, 0.2455, 0.9465], ["O", 0.8157, 0.1937, 0.8724], ["O", 0.3756, 0.8863, 0.4775], ["Be", 0.5564, 0.2375, 0.8196], ["O", 0.0464, 0.2533, 0.8801], ["O", 0.4177, 0.9253, 0.8134], ["Be", 0.2405, 0.5209, 0.8725], ["O", 0.2087, 0.8076, 0.7757], ["O", 0.854, 0.6217, 0.5558], ["Be", 0.1918, 0.7664, 0.5678], ["Be", 0.7541, 0.9001, 0.9029], ["Er", 0.4286, 0.3462, 0.8934], ["O", 0.2588, 0.1442, 0.5164], ["O", 0.978, 0.5115, 0.9208], ["Be", 0.8208, 0.0713, 0.8417], ["Be", 0.7764, 0.1526, 0.6019], ["Be", 0.6115, 0.9262, 0.6402], ["O", 0.7069, 0.2613, 0.6223], ["Be", 0.1486, 0.8479, 0.6522], ["O", 0.2968, 0.2269, 0.9124], ["Er", 0.4504, 0.1876, 0.738], ["Be", 0.3438, 0.873, 0.5303], ["O", 0.8, 0.0555, 0.787], ["Be", 0.7348, 0.9263, 0.5783], ["Be", 0.728, 0.356, 0.5853], ["O", 0.0302, 0.0388, 0.5243], ["O", 0.8096, 0.4199, 0.8826], ["Be", 0.2917, 0.192, 0.8071], ["O", 0.5583, 0.5843, 0.7314], ["O", 0.6922, 0.6585, 0.66], ["O", 0.4039, 0.47, 0.5866], ["O", 0.0197, 0.4829, 0.5227], ["Be", 0.0696, 0.8116, 0.7858], ["Be", 0.9032, 0.7034, 0.7377], ["O", 0.7108, 0.763, 0.9061], ["O", 0.6766, 0.7225, 0.5091], ["O", 0.451, 0.062, 0.8862], ["O", 0.2199, 0.8034, 0.5198], ["Er", 0.4816, 0.2722, 0.6266], ["O", 0.2711, 0.6738, 0.5863], ["O", 0.1415, 0.8614, 0.5977], ["Be", 0.882, 0.4215, 0.9344], ["Be", 0.5358, 0.9051, 0.7227], ["Be", 0.9766, 0.867, 0.9326], ["Be", 0.5532, 0.2807, 0.5281], ["Be", 0.4799, 0.3912, 0.7882], ["Be", 0.0795, 0.3753, 0.8403], ["O", 0.4026, 0.7007, 0.7832], ["O", 0.5783, 0.1011, 0.8186], ["O", 0.893, 0.8567, 0.892], ["O", 0.5892, 0.0281, 0.7404], ["O", 0.1421, 0.718, 0.671], ["Be", 0.1201, 0.3971, 0.544], ["O", 0.4078, 0.2723, 0.8155], ["Be", 0.6135, 0.0541, 0.6898], ["O", 0.2029, 0.3417, 0.7313], ["Be", 0.6652, 0.0505, 0.7825], ["Be", 0.2822, 0.4497, 0.7389], ["O", 0.0701, 0.8423, 0.8381]]}, "definitions": "The barrier for holes is the channel's valence edge less the insulator's, and that for electrons is the insulator's conduction edge less the channel's. By our own rule, the glass's valence edge passes over one filled level for every 20 anions, which in oxides usually puts it 0.2 to 0.7 eV under the highest, and with nitrogen can put it further. Its conduction edge passes over up to as many empty levels that are spread over fewer than ten atoms.", "run_times": ["r²SCAN and HSE06 on the channel's crystal in our DFT code (8 atoms): 44 s on 16 vCPUs (Intel Xeon).", "melt, quench and vibrations of the glass with PET-MAD, 6 runs (133 atoms): 4,150 to 4,262 s each on 4 vCPUs (AMD EPYC).", "r²SCAN relaxation of the glass in our DFT code, 6 runs (133 atoms): 213 to 544 s each on 16 vCPUs (AMD EPYC, Intel Xeon).", "levels of the glass in our DFT code, once with HSE06 and twice with dielectric-dependent PBE0, 6 runs (133 atoms): 151 to 273 s each on 16 vCPUs (AMD EPYC, Intel Xeon).", "melt and quench of the insulator on the channel with PET-MAD, 10 runs (278 atoms): 735 to 3,117 s each on 16 vCPUs (AMD EPYC, Intel Xeon).", "r²SCAN relaxation of the stack in our DFT code, 10 runs (278 atoms): 236 to 1,411 s each on 16 vCPUs (AMD EPYC, Intel Xeon)."]}